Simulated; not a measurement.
{"film": "amorphous In–Sn oxide (In:Sn = 9:1)", "defect": "one added H", "series": "Added H atoms in amorphous In–Sn oxide (In:Sn = 9:1), from site to site", "method": "Plane-wave PAW DFT in our DFT code, at the one k-point (¼, ¼, ¼) and at the film's own fixed lattice. r²SCAN found the structures, with the middle of a smooth cutoff at 330 eV in the searches and then at 540 eV. HSE06, DD-PBE0 and HISS are single points at those structures, at 510 eV. DD-PBE0 has 1/ε∞ = 0.242 of exact exchange, by the film's calculated ε∞, and HISS is a double range-separated hybrid. An even number of electrons was relaxed without spin, and then tested for a lower magnetic state in r²SCAN, but in the hybrids only at saddles with a narrow gap. \"HSE06, relaxed\" is no single point, but has each structure converged again in HSE06. At each charge DFT relaxed starting structures about the site, and for a full shell that stayed there a learned potential proposed more. The lowest form at the site was taken, which needn't be the lowest in the cell. Where hops were searched, it then settled, step by step, into any lower minimum that it reaches with its electrons kept, either over less than 0.2 eV or, if that minimum is no hop away, by a way no higher than its lowest hop. Values are for the settled form unless they say otherwise. H was searched throughout one sphere, of radius 3.5 Å about an O, so its forms lie at different places. At +1 it's a hydroxyl. At −1 it was searched as H⁻ on metal, and separately as a hydroxyl beside two electrons that metals trap within 4.2 Å of the H, and a level takes the lower of those in each method unless it says otherwise. That second search mostly began by drawing two metals together as the O between them made way, or by making room for a lone pair on any Sn, Sb or Ge. It had no learned potential, hops or settling, so how fast its form arises is unknown, and charge 0 wasn't started from it. A formation energy has the Fermi level at the conduction edge, counts O from ½O₂ and H from ½H₂ at rest, and has Kumagai and Oba's correction for a charge's images. A level (q/q′) is the Fermi level at which those charges tie. Levels are counted from the same method's conduction edge in the perfect cell, with its atoms at rest, so a negative one is in the gap and a positive one in the band. That edge is at Γ, from a 2×2×2 mesh. Electrons that spread over more than a quarter of the atoms are the band's, and give no value. Atoms' shares and charges, lengths and harmonic wavenumbers are r²SCAN's. A free energy adds the ideal gas and three modes for each atom that comes or goes, and no other change in the film's vibrations or edges. To see whether the glass itself had relaxed, each full shell's form was undone, with any missing O put back in the best of up to 25 holes. A form one hop away wasn't, and may include such a gain. It's the end of one of the lowest few hops, and others may end lower. A metal counts as bonded to O and to H within 2.65 and 2.45 Å for In and 2.6 and 2.35 Å for Sn. A bond to O is broken or made if it passes that by 0.15 Å on both sides. Coordinates are in Å from the O, the vacant site, the H or the middle of two H.", "film's_making": "The film is modelled by 6 cubic and periodic cells of 153 atoms, with no surface and no hydrogen of their own. They're fully oxidised (In at +3, Sn at +4), so no cation dopes them, and they have no carriers. A learned potential cooled each from a melt, at 30 K/ps from 1,900 to 700 K, at no pressure. Its cations began mixed at random, and cells so small can't show whether they would separate. 6 more of this film's cells were dropped for beginning to crystallise. r²SCAN relaxed the cells to zero pressure, though a cube keeps a shear stress, mostly of 1 to 2 GPa, and aged them: it put a vacancy (neutral, and +2) or a proton at each O, or a hydride beside each metal atom, relaxed, undid that and relaxed again, and kept forms that were over 0.04 eV lower with no O–O or metal–metal bond. A wider search can still find lower ones. A sputtered or ALD film isn't made so, and its structure may differ.", "known_errors": "A random sample of defects was repeated, across some tens of amorphous oxides of In or Sn with various other cations. At the same structures, 34 r²SCAN levels differed in VASP by 0.03 eV, and 70 formation energies by 0.05 (root mean squares; 2 and 4% of the gap). From each method's conduction edge, 136 levels lay on average 0.53 eV higher in r²SCAN than in the RPA with G₀W₀'s edge, and 0.38 higher in HSE06 (20 and 14% of G₀W₀'s gap). DD-PBE0's and HISS's differed from the RPA's by 2 and 4% of it (root mean squares), though their gaps are 19 and 23% wider. None of those was a one-electron level, or that of a hydroxyl's own search. At 16 sites in ten oxides with other cations than In, Ga and Zn, about 50% more starts were added to r²SCAN's search for a hydroxyl at −1. Fourteen kept their energy within 0.05 eV. One came out 0.09 eV higher, and one 0.74 lower, which lowers its level by about a third of r²SCAN's gap. The following tests are of the same methods in amorphous In–Ga–Zn oxides. At 34 sites r²SCAN's search was repeated with twice the effort and another seed. Of their 60 forms, 49 kept their energy within 0.05 eV. Seven came out lower, by up to 0.4 eV (about 30% of r²SCAN's gap), and four higher, by up to 0.75. Forms in five compositions were relaxed again in cells eight times as large, in r²SCAN at the lower cutoff and with no new search. Some bare vacancies then gave their electrons to the band, and fell by 0.4 to 1.5 eV (30% of r²SCAN's gap or more), so the small cell can hold forms that a film wouldn't. They were all three neutral ones whose filled level lay within 0.3 eV of the conduction edge, three of 13 from there to 0.7, and seven of nine at +1 within 0.6, but none of 13 deeper forms. With electrons kept at the defect, 39 levels moved by 0.05 eV (root mean square; 4% of that gap), and 81 formation energies by 0.06, but 20 others, in which more than five atoms move over 0.5 Å, by 0.18 (15%). Those tests were made before the hydroxyl was searched at −1. With about twice the starts its energy stayed within 0.05 eV at 17 of 24 sites, fell at six, by up to 0.3 eV (about 25% of r²SCAN's gap), and rose at one, by 0.4. A site then also starts from the whole cell's other minima, which lowered about one in eight, by a median of 0.3 eV and up to 1.2. Others may be missed by as much. In cells eight times as large, 20 forms with two electrons trapped beside one H were relaxed again too. Five of the nine whose filled level lay over r²SCAN's conduction edge or within 0.3 eV of it gave them to the band, but none of 11 deeper ones. With their electrons kept, their levels moved by 0.05 eV (root mean square; 3% of r²SCAN's gap). With the hydroxyl, 13 r²SCAN levels differed in VASP by 0.02 eV (2% of the gap), and 11 lay on average 0.57 eV over the RPA's, HSE06's 0.36 over, DD-PBE0's 0.04 under and HISS's 0.06 over (19, 12, 1 and 2% of G₀W₀'s gap). The correction for images puts its whole charge at the H, which by a model of two point charges lowers its level by about 0.02 eV.", "lab_check": "Nothing that this method gives for defects in this film has been checked against measurements. Against six measured amorphous oxides with Sn or Mg, HSE06's gaps were on average 31% too narrow, and HISS's and DD-PBE0's 12 and 15% off (root mean squares). What follows is of the same method in oxides of In, Ga and Zn alone. We found no measured thermodynamic level or formation energy of this defect in an amorphous film, so those and their trends with composition are unchecked. r²SCAN and HSE06 make H a shallow donor in crystalline ZnO, In₂O₃ and β-Ga₂O₃, as H or muonium is observed to be, while DD-PBE0 and HISS put its (+1/−1) level 0.3 eV under β-Ga₂O₃'s conduction edge. In dense amorphous InGaZnO₄ each method makes the lowest H⁺ stabler than the lowest H⁻ up to the conduction edge, in all eight cells, and in HSE06 no neutral atom was stable at any of 58 sites, as measured carriers and muons imply. A hydroxyl beside two trapped electrons, which was searched after that check, is stabler than the cell's lowest H⁺ at the edge in one of them in DD-PBE0 and HISS, and in none in r²SCAN or HSE06. With no bar set, H⁻'s filled level there (at the 50 or so sites where it stood out from the valence band) was on average 27% shallower in HSE06 than a measured state that grows with H but may be OH's, and 3 to 6% deeper in HISS and DD-PBE0. Five of hydrogen's harmonic wavenumbers in crystalline ZnO and In₂O₃ were 5.3% from measured ones in r²SCAN (root mean square, with the stretches' anharmonicity taken out), which just misses our bar of 5%. HSE06's gap of amorphous InGaZnO₄ is 21% under measured ones, and DD-PBE0's and HISS's are 8 to 9% over.", "cell": {"atoms": "In54 Sn6 O93", "side_Å": 12.66, "film's_density_g/cm³": 6.94}, "site": "cell 1, site 117, an O that was chosen at random, apart from its cell's others", "cell's_gap_eV": {"r²SCAN": 0.95, "HSE06": 1.93, "DD-PBE0": 2.54, "HISS": 2.89, "HSE06, relaxed": 1.98}, "calculated_static_permittivity_in_the_correction": 17.5, "charges": [{"charge": "+1", "starting_structures": "53, of which 13 went to another place or bonding", "hydrogen_is": "a hydroxyl", "hydrogen": [{"nearest_O_Å": 0.967, "next_O_Å": 2.27, "between_those_O_Å": 2.8, "nearest_O's_metals": "In at 2.24 Å (6 O), In at 2.32 Å (6 O), In at 2.43 Å (6 O)", "Bader_charge_e": 0.55}], "from_the_chosen_site_Å": 3.48, "film's_change": {"furthest_move": "In by 0.23 Å"}, "atoms_within_3.5_Å_xyz": "H 0.00 0.00 0.00; O 0.72 -0.41 0.50; O 0.36 2.20 -0.43; O -2.32 -0.33 -0.91; In 1.93 1.53 0.88; In 2.05 -1.37 -1.02; In -1.92 1.81 -0.51; In 0.17 -2.51 1.60; O -2.38 1.09 1.47; In -1.33 -2.10 -1.74; O 0.58 -1.85 -2.51; In -2.72 -1.21 1.11; O -1.54 -2.77 0.33; O -1.34 -1.23 2.71; In -1.04 0.80 3.08; O 3.28 0.47 -0.69; O 1.21 -3.20 -0.12", "H's_wavenumbers_cm⁻¹": [3724, 767, 667], "formation_energy_eV": {"r²SCAN": -1.48, "HSE06": -1.41, "DD-PBE0": -1.14, "HISS": -1.13, "HSE06, relaxed": -1.35}, "of_which_the_images'_correction_in_r²SCAN_eV": 0.09, "to_add_for_a_free_energy_eV": {"for its H, against 0.05 bar of H₂": {"100 °C": 0.43, "250 °C": 0.56}}}, {"charge": "0", "searched_without": "any start from the hydroxyl beside trapped electrons, which with one electron may be a form too, and the lowest", "starting_structures": "3, of which 1 trapped their charge elsewhere in the film and 2 gave electrons to the conduction band", "no_form": "r²SCAN found none here, and the hybrids weren't tried."}, {"charge": "−1", "searched_as": "H⁻ on metal", "starting_structures": "45, of which 3 went to another place or bonding and 24 gave electrons to the conduction band", "hydrogen_is": "H on metal", "hydrogen": [{"nearest_O_Å": 2.663, "its_metals": "In at 1.84 Å (4 O), In at 2.03 Å (5 O)", "Bader_charge_e": -0.41}], "from_the_chosen_site_Å": 2.9, "film's_change": {"furthest_move": "O by 1.09 Å", "move_over_0.5_Å": "6 O", "bonds_broken": "4 In–O", "bonds_made": "4 In–O"}, "atoms_within_3.5_Å_xyz": "H 0.00 0.00 0.00; In 1.74 -0.53 0.31; In -1.47 -1.30 -0.49; O 0.23 0.54 2.60; O 0.77 -2.37 0.97; O 1.60 1.10 -1.85; O -0.11 -1.76 -2.05; O -2.69 0.41 0.35; O 0.15 2.97 0.83; O -1.79 -2.02 1.56; In -2.03 2.43 0.77; In 0.59 2.92 -1.33; O 2.97 1.25 0.64; In -0.10 -1.66 2.84; O -1.71 2.55 -1.37", "H's_wavenumbers_cm⁻¹": [1334, 911, 693], "highest_filled_Kohn–Sham_level_with_over_8%_on_H,_where_near_or_over_the_valence_edge_eV": {"r²SCAN": -0.88, "HSE06": -1.75, "DD-PBE0": -2.36, "HISS": -2.57, "HSE06, relaxed": -1.81}, "formation_energy_eV": {"r²SCAN": 1.51, "HSE06": 1.46, "DD-PBE0": 1.18, "HISS": 1.06, "HSE06, relaxed": 1.41}, "of_which_the_images'_correction_in_r²SCAN_eV": 0.04}, {"charge": "−1", "searched_as": "a hydroxyl beside two trapped electrons", "starting_structures": "94, of which 81 gave electrons to the conduction band, 4 went to another place or bonding and 2 trapped their charge elsewhere in the film", "hydrogen_is": "a hydroxyl", "hydrogen": [{"nearest_O_Å": 1.054, "next_O_Å": 1.39, "between_those_O_Å": 2.44, "nearest_O's_metals": "Sn at 2.20 Å (6 O), In at 2.25 Å (5 O), In at 2.32 Å (6 O)", "Bader_charge_e": 0.62}], "trapped_electrons": {"of_the_highest_filled_level": "In with 4 O has 18% (and gains 0.67 e), In with 4 O has 13% (and gains 0.41 e)", "closest_of_those_metals": "In–In at 2.85 Å, against 3.47 in the perfect film"}, "from_the_chosen_site_Å": 2.7, "film's_change": {"furthest_move": "O by 2.37 Å", "move_over_0.5_Å": "3 O", "bonds_broken": "3 In–O and 1 Sn–O", "bonds_made": "3 In–O and 1 Sn–O"}, "atoms_within_3.5_Å_xyz": "H 0.00 0.00 0.00; O 0.06 -1.00 0.34; O -0.05 1.32 -0.43; In -1.49 0.58 -1.92; In 0.73 -0.26 2.44; Sn -1.95 -1.53 1.06; In 1.92 -1.81 -0.64; O -2.16 0.38 1.66; O -2.40 -1.17 -0.87; In 1.84 1.68 -1.32; In -1.43 2.30 0.87; O 0.07 1.72 2.54; O 2.28 -1.41 1.55; O 3.03 0.00 -0.79; O 0.53 1.23 -3.01; O -0.86 -1.71 2.85; O -2.85 1.78 -0.72; O -0.94 -1.11 -3.16", "H's_wavenumbers_cm⁻¹": [2054, 1317, 1225], "trapped_electrons'_Kohn–Sham_level_eV": {"r²SCAN": -0.48, "HSE06": -1.07, "DD-PBE0": -1.67, "HISS": -1.67, "HSE06, relaxed": -1.21}, "formation_energy_eV": {"r²SCAN": 0.86, "HSE06": 0.68, "DD-PBE0": 0.4, "HISS": 0.34, "HSE06, relaxed": 0.64}, "of_which_the_images'_correction_in_r²SCAN_eV": 0.03, "to_add_for_a_free_energy_eV": {"for its H, against 0.05 bar of H₂": {"100 °C": 0.4}}, "relaxed_at_+1,_in_r²SCAN_at_the_lower_cutoff": {"over_the_form_given_at_+1_eV": 1.78, "film's_furthest_atom_from_its_first_place_Å": 2.37}}], "level_(+1/−1)_from_the_conduction_edge_eV": {"r²SCAN": 1.17, "HSE06": 1.04, "DD-PBE0": 0.77, "HISS": 0.73, "HSE06, relaxed": 1.0}, "that_level_with_each_form_at_−1_eV": {"searched as H⁻ on metal": {"r²SCAN": 1.49, "HSE06": 1.43, "DD-PBE0": 1.16, "HISS": 1.09, "HSE06, relaxed": 1.38}, "searched as a hydroxyl beside two trapped electrons": {"r²SCAN": 1.17, "HSE06": 1.04, "DD-PBE0": 0.77, "HISS": 0.73, "HSE06, relaxed": 1.0}}, "stable_charge_at_the_conduction_edge,_before_any_hop": {"r²SCAN": "+1", "HSE06": "+1", "DD-PBE0": "+1", "HISS": "+1", "HSE06, relaxed": "+1"}, "those_methods_agree_on_it": true, "notes": ["In the second form at −1, the film doesn't go back once the defect is undone, but in r²SCAN stays 2.19 eV over where it began."], "note_on_the_runs": "A run of rough relaxations has up to four, with the time of all and the steps of the longest.", "run_times": ["rough r²SCAN relaxations of a search, in our DFT code, 61 runs (153 to 154 atoms): 58 to 2,769 s each on 4 vCPUs (AMD EPYC, AMD EPYC 9755, Intel Xeon).", "relaxations with a learned potential, and not DFT, 2 runs (154 atoms): 7 s each on one shared H100.", "r²SCAN relaxation and single point, in our DFT code, 6 runs (153 to 154 atoms): 137 to 672 s each on 8 vCPUs (AMD EPYC, AMD EPYC 9755, Intel Xeon).", "single points in HSE06, DD-PBE0, HISS, with the search for lower states, in our DFT code, 4 runs (153 to 154 atoms): 36 to 66 s each on one H100.", "HSE06 relaxation and single point, in our DFT code, 4 runs (153 to 154 atoms): 20 to 39 s each on one H100.", "r²SCAN force constants by finite differences, in our DFT code, 3 runs (154 atoms): 282 to 551 s each on 8 vCPUs (AMD EPYC 9755, Intel Xeon).", "the molecule H₂ in each method, in our DFT code (2 atoms): 97 s on 8 vCPUs (AMD EPYC).", "single points in r²SCAN, HSE06, DD-PBE0, HISS, with the search for lower states, in our DFT code (153 atoms): 130 s on one H100.", "single points in HSE06, with the search for lower states, in our DFT code (153 atoms): 33 s on one H100."]}